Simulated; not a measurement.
{"formula": "ZnAl2Se2S2", "space_group": "C2", "property": "spin–orbit splittings at the band edges", "method": {"name": "r²SCAN with spin–orbit coupling", "program": "dft", "known_error": "In our tests on 11 semiconductors with no atom heavier than tellurium, r²SCAN's split-off energies were typically 5% under the measured ones (in Carrier and Wei, arXiv:cond-mat/0403409), while its gaps are usually too narrow, and its spin splittings have had only one test against measurement (Sakano et al., arXiv:1205.3005)."}, "notes": ["The bands, and so the gap, were made self-consistent with spin–orbit coupling, with no atom moved.", "Coordinates of k are in the reciprocal axes of the conventional cell.", "The remaining notes are on the crystal's structure and ground state.", "The gap in r²SCAN is typically 20 to 30% too narrow, by our tests."], "caution": "The crystal's structure or ground state is in some doubt; see the notes after the results.", "values": {"r²SCAN_gap_without_the_coupling_eV": 3.01, "r²SCAN_gap_with_the_coupling_eV": 3.0, "valence_top_at": "near k = (0.01, 0.01, −0.47)", "conduction_bottom_at": "Γ", "valence_spin_splitting_meV": 8, "valence_spin_splitting_coefficient_α_eV_Å": 0.08, "conduction_spin_splitting_meV": 0, "conduction_spin_splitting_coefficient_α_eV_Å": 0.05}, "structure": {"cell": {"a": 7.628, "b": 10.602, "c": 5.439, "beta": 134.18}, "sites": [["Zn", "2a", 0, 0, 0], ["Al", "2a", 0, 0.4998, 0], ["Al", "2b", 0, 0.7402, 0.5], ["Se", "4c", 0.2345, 0.3641, 0.4903], ["S", "4c", 0.2372, 0.624, 0.9884]], "relaxed_in": "r²SCAN", "starting_structure": "a calculated one from the Materials Project"}, "ground_state": {"method": "r²SCAN", "program": "dft", "energy_above_hull_meV_per_atom": 9, "magnetic_order": "none"}, "notes_on_the_results": {"notes": ["Without the coupling, neither edge is a threefold level that lies clear of the other bands, so no split-off energy is given.", "Spins at the valence edge: the band's two branches lie 7.9 meV apart. The edge lies 0.055 Å⁻¹ from the zone-boundary point k = (0, 0, 0.5), where time reversal makes them meet, and 2.7 meV higher than the band there. Near that point they part by 2αk, with a linear coefficient α of 0.08 eV Å roughly along [1 0 2], under 0.05 roughly along [3 0 1], and next to nothing at right angles to both. The spins turn the opposite way to k as k goes round the point, in Dresselhaus's pattern. Their component along any one axis makes up at most 82% of their squared length, with each direction of k weighted by its splitting squared. Rashba's pattern makes up 12% of the spins' squared length, with the same weights.", "Spins at the conduction edge: the band's two branches lie within 1 meV of each other. Near Γ they part by 2αk, with a linear coefficient α of 0.05 eV Å along [1 0 2], under 0.05 along [1 0 0], and next to nothing at right angles to both. The spins circle round the point at right angles to k, in Rashba's pattern. Their component along any one axis makes up at most 79% of their squared length, with each direction of k weighted by its splitting squared. Rashba's pattern makes up 87% of the spins' squared length, with the same weights.", "The remaining notes are on the crystal's structure and ground state.", "Learned potentials relaxed some other structures of this formula and put them higher, and DFT didn't calculate them, so one may still be lower."]}, "run_times": {"this_property": ["r²SCAN+SOC single point with band energies (7 atoms, 75 k-points, with a search for the band edges over many further k-points): 24 s on 16 vCPUs (AMD EPYC)."]}}